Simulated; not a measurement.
{"series": "A free film of a compound in the phase non-polar orthorhombic (Pbcn) with (111) faces, 8 layers of cations thick, at its crystal's own lattice, bare", "what_changes": "the compound", "about": "These values are gathered from the members' own records, and the series may have further members that aren't given here. A pair of members is compared in the methods that have both. The methods disagree on it if two put it in opposite orders, each by more than any stated margin, and it's otherwise too close to tell if one is within that margin. Signs are counted likewise. A percentage is null where the mean size is within the margin. Agreement between methods doesn't show that they're right.", "quantities": [{"quantity": "the mean surface energy of its two faces, in J/m²", "methods_and_checks": ["Single points, in VASP unless another code is named, on r²SCAN+rVV10 structures that the learned potential PET-MAD searched, at 0 K with static nuclei. One-shot HSE06 is HSE06's energy and levels on r²SCAN+rVV10's orbitals, without self-consistency. r²SCAN+rVV10's bare surface energies, as means over Wulff shapes, against 17 measured on oxides, nearly all by calorimetry on powders: 28% off on average (our mark is 25%), and 7 are too large in size; the changes between them are 79% off (mark 50%), and 37 of 49 go the right way. This missed our marks. The measurements disagree too: monoclinic ZrO2 has 3.45 J/m² by its heat of solution (Radha et al., 2009), and 1.93 by that of adsorbing water (Drazin and Castro, 2015). r²SCAN+rVV10's shifts of the outer atoms, against 18 from diffraction on TiO2, Al2O3, MgO and ZnO: 64% off on average (our mark is 40%), and 12 are too large in size; 16 of 18 have the right sign. This missed our marks. A search with twice the effort, from another seed, found a lower form, by over 0.02 J/m², in 0 of 40 bare films that keep their phase. The largest gain was 0.00 J/m², or 0% of their mean surface energy. The records give the forms so found, but a film with no such start may have missed as much."], "members": [{"member": "HfO2", "note": "A film that we count as having left this phase is 0.45 J/m² lower in r²SCAN+rVV10. Any faces with which it leaves its phase are passed over, so its faces needn't be those that it has at other thicknesses.", "r²SCAN+rVV10": 1.707, "r²SCAN": 1.487, "PBEsol": 1.371, "LDA": 1.575, "one-shot HSE06": 1.352}, {"member": "ZrO2", "note": "A film that we count as having left this phase is 0.51 J/m² lower in r²SCAN+rVV10. ZrO2's free Pbcn crystal isn't quite a minimum in r²SCAN+rVV10. Any faces with which it leaves its phase are passed over, so its faces needn't be those that it has at other thicknesses.", "r²SCAN+rVV10": 1.536, "r²SCAN": 1.321, "PBEsol": 1.24, "LDA": 1.455, "one-shot HSE06": 1.213}, {"member": "Hf0.5Zr0.5O2", "note": "A film that we count as having left this phase is 0.50 J/m² lower in r²SCAN+rVV10. A triplet of the film was tried, and didn't converge. Any faces with which it leaves its phase are passed over, so its faces needn't be those that it has at other thicknesses.", "r²SCAN+rVV10": 1.615, "r²SCAN": 1.401, "PBEsol": 1.301, "LDA": 1.508, "one-shot HSE06": 1.285}], "agreement": {"margin": 0.02, "all methods": {"on_each_member's_sign": {"agree": 3, "disagree": 0}, "on_each_pair's_order": {"agree": 3, "disagree": 0}}, "r²SCAN against r²SCAN+rVV10": {"on_each_member's_sign": {"agree": 3, "disagree": 0}, "on_each_pair's_order": {"agree": 3, "disagree": 0}, "mean_difference": -0.216, "mean_absolute_difference_as_percent_of_the_mean_size": 13.4, "mean_absolute_difference_in_changes_between_members_as_percent_of_their_mean_size": 3.5}, "PBEsol against r²SCAN+rVV10": {"on_each_member's_sign": {"agree": 3, "disagree": 0}, "on_each_pair's_order": {"agree": 3, "disagree": 0}, "mean_difference": -0.315, "mean_absolute_difference_as_percent_of_the_mean_size": 19.5, "mean_absolute_difference_in_changes_between_members_as_percent_of_their_mean_size": 23.4}, "LDA against r²SCAN+rVV10": {"on_each_member's_sign": {"agree": 3, "disagree": 0}, "on_each_pair's_order": {"agree": 3, "disagree": 0}, "mean_difference": -0.107, "mean_absolute_difference_as_percent_of_the_mean_size": 6.6, "mean_absolute_difference_in_changes_between_members_as_percent_of_their_mean_size": 29.8}, "one-shot HSE06 against r²SCAN+rVV10": {"on_each_member's_sign": {"agree": 3, "disagree": 0}, "on_each_pair's_order": {"agree": 3, "disagree": 0}, "mean_difference": -0.336, "mean_absolute_difference_as_percent_of_the_mean_size": 20.7, "mean_absolute_difference_in_changes_between_members_as_percent_of_their_mean_size": 18.7}}}, {"quantity": "the film's energy over the compound's usual crystal, in meV per cation", "methods_and_checks": ["Single points, in VASP unless another code is named, on r²SCAN+rVV10 structures that the learned potential PET-MAD searched, at 0 K with static nuclei. One-shot HSE06 is HSE06's energy and levels on r²SCAN+rVV10's orbitals, without self-consistency. r²SCAN+rVV10's bare surface energies, as means over Wulff shapes, against 17 measured on oxides, nearly all by calorimetry on powders: 28% off on average (our mark is 25%), and 7 are too large in size; the changes between them are 79% off (mark 50%), and 37 of 49 go the right way. This missed our marks. The measurements disagree too: monoclinic ZrO2 has 3.45 J/m² by its heat of solution (Radha et al., 2009), and 1.93 by that of adsorbing water (Drazin and Castro, 2015). r²SCAN+rVV10's shifts of the outer atoms, against 18 from diffraction on TiO2, Al2O3, MgO and ZnO: 64% off on average (our mark is 40%), and 12 are too large in size; 16 of 18 have the right sign. This missed our marks. A search with twice the effort, from another seed, found a lower form, by over 0.02 J/m², in 0 of 40 bare films that keep their phase. The largest gain was 0.00 J/m², or 0% of their mean surface energy. The records give the forms so found, but a film with no such start may have missed as much."], "members": [{"member": "HfO2", "note": "A film that we count as having left this phase is 0.45 J/m² lower in r²SCAN+rVV10. Any faces with which it leaves its phase are passed over, so its faces needn't be those that it has at other thicknesses.", "r²SCAN+rVV10": 440.8, "r²SCAN": 371.8, "PBEsol": 390.5, "LDA": 480.4, "one-shot HSE06": 319.2}, {"member": "ZrO2", "note": "A film that we count as having left this phase is 0.51 J/m² lower in r²SCAN+rVV10. ZrO2's free Pbcn crystal isn't quite a minimum in r²SCAN+rVV10. Any faces with which it leaves its phase are passed over, so its faces needn't be those that it has at other thicknesses.", "r²SCAN+rVV10": 431.2, "r²SCAN": 374.3, "PBEsol": 392.6, "LDA": 471.7, "one-shot HSE06": 336.7}, {"member": "Hf0.5Zr0.5O2", "note": "A film that we count as having left this phase is 0.50 J/m² lower in r²SCAN+rVV10. A triplet of the film was tried, and didn't converge. Any faces with which it leaves its phase are passed over, so its faces needn't be those that it has at other thicknesses.", "r²SCAN+rVV10": 436.6, "r²SCAN": 371.7, "PBEsol": 391.7, "LDA": 478.8, "one-shot HSE06": 324.5}], "agreement": {"margin": 3.0, "all methods": {"on_each_member's_sign": {"agree": 3, "disagree": 0}, "on_each_pair's_order": {"agree": 0, "disagree": 3}}, "r²SCAN against r²SCAN+rVV10": {"on_each_member's_sign": {"agree": 3, "disagree": 0}, "on_each_pair's_order": {"agree": 0, "disagree": 0, "too_close_to_tell": 3}, "mean_difference": -63.6, "mean_absolute_difference_as_percent_of_the_mean_size": 14.6, "mean_absolute_difference_in_changes_between_members_as_percent_of_their_mean_size": 126.0}, "PBEsol against r²SCAN+rVV10": {"on_each_member's_sign": {"agree": 3, "disagree": 0}, "on_each_pair's_order": {"agree": 0, "disagree": 0, "too_close_to_tell": 3}, "mean_difference": -44.6, "mean_absolute_difference_as_percent_of_the_mean_size": 10.2, "mean_absolute_difference_in_changes_between_members_as_percent_of_their_mean_size": 121.9}, "LDA against r²SCAN+rVV10": {"on_each_member's_sign": {"agree": 3, "disagree": 0}, "on_each_pair's_order": {"agree": 2, "disagree": 0, "too_close_to_tell": 1}, "mean_difference": 40.8, "mean_absolute_difference_as_percent_of_the_mean_size": 9.3, "mean_absolute_difference_in_changes_between_members_as_percent_of_their_mean_size": 27.1}, "one-shot HSE06 against r²SCAN+rVV10": {"on_each_member's_sign": {"agree": 3, "disagree": 0}, "on_each_pair's_order": {"agree": 0, "disagree": 3}, "mean_difference": -109.0, "mean_absolute_difference_as_percent_of_the_mean_size": 25.1, "mean_absolute_difference_in_changes_between_members_as_percent_of_their_mean_size": 282.3}}}, {"quantity": "the film's gap, in eV", "methods_and_checks": ["Single points, in VASP unless another code is named, on r²SCAN+rVV10 structures that the learned potential PET-MAD searched, at 0 K with static nuclei. One-shot HSE06 is HSE06's energy and levels on r²SCAN+rVV10's orbitals, without self-consistency. The crystals' ionisation energies in HSE06, one-shot or self-consistent, against 9 from photoemission on oxides and GaN: 7% off on average (our mark is 10%), and 3 are too large in size; the changes between them are 71% off (mark 50%), and 24 of 27 go the right way. This missed our marks. A search with twice the effort, from another seed, found a lower form, by over 0.02 J/m², in 0 of 40 bare films that keep their phase. The largest gain was 0.00 J/m², or 0% of their mean surface energy. The records give the forms so found, but a film with no such start may have missed as much. One-shot gaps are wider than self-consistent ones by 10% in TiO2, 32% in CeO2, and within 5% of them in our other compounds that had both."], "members": [{"member": "HfO2", "note": "A film that we count as having left this phase is 0.45 J/m² lower in r²SCAN+rVV10. Any faces with which it leaves its phase are passed over, so its faces needn't be those that it has at other thicknesses.", "r²SCAN+rVV10": 4.52, "one-shot HSE06": 5.74}, {"member": "ZrO2", "note": "A film that we count as having left this phase is 0.51 J/m² lower in r²SCAN+rVV10. ZrO2's free Pbcn crystal isn't quite a minimum in r²SCAN+rVV10. Any faces with which it leaves its phase are passed over, so its faces needn't be those that it has at other thicknesses.", "r²SCAN+rVV10": 4.46, "one-shot HSE06": 5.68}, {"member": "Hf0.5Zr0.5O2", "note": "A film that we count as having left this phase is 0.50 J/m² lower in r²SCAN+rVV10. A triplet of the film was tried, and didn't converge. Any faces with which it leaves its phase are passed over, so its faces needn't be those that it has at other thicknesses.", "r²SCAN+rVV10": 4.15, "one-shot HSE06": 5.36}], "agreement": {"margin": 0.05, "one-shot HSE06 against r²SCAN+rVV10": {"on_each_member's_sign": {"agree": 3, "disagree": 0}, "on_each_pair's_order": {"agree": 3, "disagree": 0}, "mean_difference": 1.22, "mean_absolute_difference_as_percent_of_the_mean_size": 27.8, "mean_absolute_difference_in_changes_between_members_as_percent_of_their_mean_size": 2.7}}}, {"quantity": "the crystal's ionisation energy through the film's faces, as their mean, in eV", "methods_and_checks": ["Single points, in VASP unless another code is named, on r²SCAN+rVV10 structures that the learned potential PET-MAD searched, at 0 K with static nuclei. One-shot HSE06 is HSE06's energy and levels on r²SCAN+rVV10's orbitals, without self-consistency. The crystals' ionisation energies in HSE06, one-shot or self-consistent, against 9 from photoemission on oxides and GaN: 7% off on average (our mark is 10%), and 3 are too large in size; the changes between them are 71% off (mark 50%), and 24 of 27 go the right way. This missed our marks. A search with twice the effort, from another seed, found a lower form, by over 0.02 J/m², in 0 of 40 bare films that keep their phase. The largest gain was 0.00 J/m², or 0% of their mean surface energy. The records give the forms so found, but a film with no such start may have missed as much. One-shot gaps are wider than self-consistent ones by 10% in TiO2, 32% in CeO2, and within 5% of them in our other compounds that had both."], "members": [{"member": "HfO2", "note": "A film that we count as having left this phase is 0.45 J/m² lower in r²SCAN+rVV10. Any faces with which it leaves its phase are passed over, so its faces needn't be those that it has at other thicknesses.", "r²SCAN+rVV10": 7.89, "one-shot HSE06": 8.62}, {"member": "ZrO2", "note": "A film that we count as having left this phase is 0.51 J/m² lower in r²SCAN+rVV10. ZrO2's free Pbcn crystal isn't quite a minimum in r²SCAN+rVV10. Any faces with which it leaves its phase are passed over, so its faces needn't be those that it has at other thicknesses.", "r²SCAN+rVV10": 7.52, "one-shot HSE06": 8.27}, {"member": "Hf0.5Zr0.5O2", "note": "A film that we count as having left this phase is 0.50 J/m² lower in r²SCAN+rVV10. A triplet of the film was tried, and didn't converge. Any faces with which it leaves its phase are passed over, so its faces needn't be those that it has at other thicknesses.", "r²SCAN+rVV10": 7.74, "one-shot HSE06": 8.49}], "agreement": {"margin": 0.05, "one-shot HSE06 against r²SCAN+rVV10": {"on_each_member's_sign": {"agree": 3, "disagree": 0}, "on_each_pair's_order": {"agree": 3, "disagree": 0}, "mean_difference": 0.743, "mean_absolute_difference_as_percent_of_the_mean_size": 9.6, "mean_absolute_difference_in_changes_between_members_as_percent_of_their_mean_size": 5.4}}}, {"quantity": "the mean surface stress, in N/m", "methods_and_checks": ["Single points, in VASP unless another code is named, on r²SCAN+rVV10 structures that the learned potential PET-MAD searched, at 0 K with static nuclei. One-shot HSE06 is HSE06's energy and levels on r²SCAN+rVV10's orbitals, without self-consistency. It hasn't been checked against measurements. A search with twice the effort, from another seed, found a lower form, by over 0.02 J/m², in 0 of 40 bare films that keep their phase. The largest gain was 0.00 J/m², or 0% of their mean surface energy. The records give the forms so found, but a film with no such start may have missed as much."], "members": [{"member": "HfO2", "note": "A film that we count as having left this phase is 0.45 J/m² lower in r²SCAN+rVV10. Any faces with which it leaves its phase are passed over, so its faces needn't be those that it has at other thicknesses.", "r²SCAN+rVV10": 1.78}, {"member": "ZrO2", "note": "A film that we count as having left this phase is 0.51 J/m² lower in r²SCAN+rVV10. ZrO2's free Pbcn crystal isn't quite a minimum in r²SCAN+rVV10. Any faces with which it leaves its phase are passed over, so its faces needn't be those that it has at other thicknesses.", "r²SCAN+rVV10": 1.85}, {"member": "Hf0.5Zr0.5O2", "note": "A film that we count as having left this phase is 0.50 J/m² lower in r²SCAN+rVV10. A triplet of the film was tried, and didn't converge. Any faces with which it leaves its phase are passed over, so its faces needn't be those that it has at other thicknesses.", "r²SCAN+rVV10": 1.81}]}]}